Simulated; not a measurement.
{"formula": "CaYCu2Si4", "space_group": "Amm2", "property": "electric field gradients and quadrupole couplings", "method": {"name": "r²SCAN", "program": "dft", "known_error": "In our tests on 74 crystals, 83 quadrupole couplings of various elements lay typically 10% from the measured ones, and within 25% four times in five, though small ones can be far off."}, "notes": ["The gradients are for atoms at rest. Vzz is the tensor's principal value of largest size. A coupling is the size of eQVzz/h, for the isotope's tabulated quadrupole moment Q (Stone, IAEA, INDC(NDS)-0833, 2021). A site's number counts its element's sites in the structure's order."], "caution": "Some of these results are doubtful; see the notes after them.", "structure": {"cell": {"a": 3.924, "b": 4.059, "c": 17.189}, "sites": [["Ca", "2a", 0, 0, 0], ["Y", "2b", 0.5, 0, 0.2058], ["Cu", "2a", 0, 0, 0.7761], ["Cu", "2b", 0.5, 0, 0.4312], ["Si", "2a", 0, 0, 0.3518], ["Si", "2a", 0, 0, 0.6427], ["Si", "2b", 0.5, 0, 0.5673], ["Si", "2b", 0.5, 0, 0.8538]], "relaxed_in": "r²SCAN", "starting_structure": "a calculated one from the Open Quantum Materials Database"}, "values": {"sites": {"Ca": {"Vzz_1e21_V_per_m2": 1.03, "asymmetry": 0.92, "isotope": "43Ca", "quadrupole_coupling_size_MHz": 1.01, "highest_NQR_line_MHz": 0.198}, "Y": {"Vzz_1e21_V_per_m2": -3.15, "asymmetry": 0.95}, "Cu1": {"Vzz_1e21_V_per_m2": -1.05, "asymmetry": 0.1, "Vzz_axis": "along c (towards a neighbouring Si)", "isotope": "63Cu", "quadrupole_coupling_size_MHz": 5.61, "highest_NQR_line_MHz": 2.81}, "Cu2": {"Vzz_1e21_V_per_m2": -1.86, "asymmetry": 0.14, "Vzz_axis": "along c (towards a neighbouring Si)", "isotope": "63Cu", "quadrupole_coupling_size_MHz": 9.91, "highest_NQR_line_MHz": 4.97}, "Si1": {"Vzz_1e21_V_per_m2": -4.87, "asymmetry": 0.36}, "Si2": {"Vzz_1e21_V_per_m2": 2.08, "asymmetry": 0.33}, "Si3": {"Vzz_1e21_V_per_m2": 2.33, "asymmetry": 0.31}, "Si4": {"Vzz_1e21_V_per_m2": -4.67, "asymmetry": 0.32}}}, "ground_state": {"method": "r²SCAN", "program": "dft", "energy_above_hull_meV_per_atom": 54, "magnetic_order": "none"}, "notes_on_the_results": {"notes": ["By Löwdin's projections, Cu1's d orbitals hold 9.66 electrons, and dxy + dx²−y² − (dxz + dyz)/2 − dz² is 0.00, with z along the axis of Vzz; Cu2's d orbitals hold 9.68 electrons, and dxy + dx²−y² − (dxz + dyz)/2 − dz² is 0.00, with z along the axis of Vzz. These counts move charge from anions to cations, so they compare only between sites with like neighbours, and to about 0.03 electron. A positive imbalance makes Vzz more positive, but uneven p orbitals, which aren't counted, often outweigh it.", "At Ca, Y, Si1, Si2, Si3 and Si4, a coarser mesh of k-points may change the gradient by up to a quarter, or by 0.04 × 10²¹ V/m² where it is small.", "Where the asymmetry is near 1, Vzz's sign and axis say little."]}, "run_times": {"this_property": ["r²SCAN single point with electric field gradients, 2 runs (8 atoms): 19 s (1,404 k-points) and 34 s (3,072 k-points) on 16 vCPUs (AMD EPYC).", "r²SCAN single point (8 atoms, 630 k-points): 43 s on 4 vCPUs (AMD EPYC).", "Together these used 17 vCPU-minutes."]}}